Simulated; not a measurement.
{"formula": "NiCrO4", "space_group": "Cmcm", "property": "band gap", "method": {"name": "HSE06, without phonons or spin–orbit coupling", "program": "dft", "known_error": "In our tests on 44 magnetic insulators of 3d metals, HSE06 missed the measured gap, mostly an edge of absorption, by 0.7 eV on average, and was usually too wide."}, "notes": ["Whether the gap is direct is judged in the zone of the magnetic cell, which is twice as large as the crystal's primitive cell and folds its bands.", "Excitations within a partly filled d shell can absorb light far below this gap.", "The remaining notes are on the crystal's structure and ground state.", "r²SCAN+U can choose the wrong magnetic order, or give one to a crystal that really has none."], "structure": {"cell": {"a": 5.466, "b": 8.221, "c": 6.171}, "sites": [["Ni", "4a", 0, 0, 0], ["Cr", "4c", 0, 0.3578, 0.25], ["O", "8f", 0, 0.2438, 0.0383], ["O", "8g", 0.254, 0.4746, 0.25]], "relaxed_in": "r²SCAN+U (U = 2.4 eV on Ni and 1 eV on Cr)", "starting_structure": "a measured one from the Crystallography Open Database"}, "values": {"band_gap_eV": 3.16, "gap_type": "indirect, but nearly direct", "least_direct_gap_eV": 3.18, "sizes_of_the_largest_moments_within_atomic_spheres_μB": {"Ni": 1.69}}, "measured": ["Measured: ordered moment 1.28 μB (orthorhombic, for Ni, 4.2 K)."], "ground_state": {"method": "r²SCAN+U", "program": "dft", "energy_above_hull_meV_per_atom": 0, "band_gap_eV": 2.2, "magnetic_order": "antiferromagnetic"}, "run_times": {"this_property": ["HSE06 single point with band energies (24 atoms, 36 k-points, bands at 3 k-points, spin-polarised): 3.2 min on 16 vCPUs (AMD EPYC)."]}}